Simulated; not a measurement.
{"formula": "AcSbS3", "space_group": "P2_1/m", "property": "Mössbauer parameters", "of": {"nucleus": "121Sb"}, "method": {"name": "r²SCAN+rVV10", "program": "dft", "known_error": "In our tests its isomer shifts missed 16 measured ones by 0.5 mm/s on average, and its quadrupole couplings missed 83 measured ones of various elements, three of them Sb's, by 10% in the median."}, "notes": ["The parameters are for atoms at rest. Velocities are for the γ ray of 37.13 keV. The coupling is eQVzz, for the ground level's tabulated quadrupole moment Q of −543 mb (Stone, IAEA, INDC(NDS)-0833, 2021).", "The isomer shift is against InSb, from the density at the nucleus by a straight line that is fitted to the measured shifts of 16 sites. In our tests that line put InSb itself at +0.47 mm/s, and not at zero. How well it ranks similar crystals hasn't been tested.", "Spin–orbit coupling is left out, which can move the gradients at and beside Sb. In our tests it moved some heavy elements' by next to nothing, and Bi's in Bi₂Se₃ by over half.", "The remaining notes are on the crystal's structure and ground state.", "The gap in r²SCAN+rVV10 is typically 20 to 30% too narrow, by our tests."], "values": {"sites": {"Sb": {"isomer_shift_mm_per_s": -2.27, "quadrupole_coupling_mm_per_s": 12.0, "Vzz_1e21_V_per_m2": -27.4, "asymmetry": 0.07, "Vzz_axis": "at 60° to its shortest bond (to S)"}}}, "structure": {"cell": {"a": 5.571, "b": 6.697, "c": 7.191, "beta": 105.68}, "sites": [["Ac", "2e", 0.1799, 0.25, 0.2984], ["Sb", "2e", 0.4239, 0.25, 0.88], ["S", "2e", 0.8562, 0.25, 0.8767], ["S", "4f", 0.2995, 0.5216, 0.6555]], "relaxed_in": "r²SCAN+rVV10", "starting_structure": "a calculated one from the Alexandria database"}, "ground_state": {"method": "r²SCAN+rVV10", "program": "dft", "energy_above_hull_meV_per_atom": 0, "magnetic_order": "none"}, "notes_on_the_results": {"notes": ["By Löwdin's projections, Sb's valence shell holds 1.64 s and 2.55 p electrons, of which the p orbital along the axis of Vzz holds 1.04 electrons, and the two across it 0.75 each on average. These counts move charge from anions to cations, so they compare only between sites with like neighbours, and to about 0.03 electron. In our tests such counts followed large changes of a gradient, but not always those of about 10%. In a few test crystals an s electron was worth about −19 mm/s of shift, and a p electron +1."]}, "run_times": {"this_property": ["r²SCAN+rVV10 single point with electric field gradients (10 atoms, 144 k-points): 43 s on 4 vCPUs (Intel Xeon).", "r²SCAN+rVV10 single point (10 atoms, 144 k-points): 62 s on 4 vCPUs (Intel Xeon).", "Together these used 7.0 vCPU-minutes."]}}